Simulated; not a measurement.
{"formula": "ScZr2NiAg2Al3", "space_group": "Amm2", "property": "orbital make-up of the electronic states", "method": {"name": "r²SCAN, with Löwdin's projections of the states", "program": "our DFT code", "known_error": "In our tests on 61 crystals, our DFT code and VASP agreed within 0.05 eV on a centre and 1 point on a share nine times in ten, but another choice of orbitals often changes a share by 10 to 60% of itself, and typically moves a centre by 0.1 eV, or by 0.3 for an early metal's d and 0.7 for a metal's p."}, "notes": ["Our DFT code projects the states on free atoms' orbitals, made orthogonal by Löwdin's method, and our own script averages over energy, so counts and shares are approximate.", "A shell's centre is the mean energy of the middle 80% of its filled states, over all its element's atoms, and its marks are the means around their 10% and 90% points. Its count includes its share of the bonds, so a formally empty shell has one too.", "Energies are from the Fermi level, and states are counted down to −12 eV, or −17 for Sc 3d, Zr 4d and Al 3p. A shell may have gaps between its marks, so its centre is a mean and needn't be a level. Weight in a distant band can pull a mark far out, and the centre too.", "Densities of states are of both spins, and are converged to about 5%, except beside narrow peaks and in dips. Those at the Fermi level are averaged over about 0.1 eV, so beside a steep edge they take in its tail.", "The rest of the states lies in shells that aren't named, such as most elements' outer s, or in no orbital, as between the atoms. Most metals' empty p shells aren't projected on, so their neighbours' counts and shares take in part of that weight.", "The d shell of Sc is wide enough to take in part of the neighbours' states, so its weight in the filled states and at the Fermi level can be too high."], "values": {"filled_shells": {"Sc 3d": {"electrons_per_atom": 1.8, "centre_eV": -1.8, "lower_mark_eV": -5.5, "upper_mark_eV": -0.2}, "Zr 4d": {"electrons_per_atom": 3.1, "centre_eV": -1.84, "lower_mark_eV": -5.4, "upper_mark_eV": -0.2}, "Ni 3d": {"electrons_per_atom": 8.8, "centre_eV": -2.34, "lower_mark_eV": -3.2, "upper_mark_eV": -1.2}, "Ag 4d": {"electrons_per_atom": 9.6, "centre_eV": -5.73, "lower_mark_eV": -6.3, "upper_mark_eV": -4.9}, "Al 3p": {"electrons_per_atom": 2.6, "centre_eV": -2.93, "lower_mark_eV": -6.4, "upper_mark_eV": -0.6}}, "states_at_the_fermi_level_per_eV_per_atom": 0.7, "mean_states_per_eV_per_atom_in_ranges_from_the_fermi_level": {"−1.5 to 0 eV": 0.69, "−0.3 to 0 eV": 0.71, "0 to 0.3 eV": 0.53, "0 to 1.5 eV": 0.58}, "shares_at_the_fermi_level_percent": {"Zr 4d": 48, "Sc 3d": 17, "Al 3p": 16, "Ni 3d": 5, "Ag 4d": 4, "the rest": 10}, "states_at_the_fermi_level_per_eV_per_atom_of_its_element": {"Sc 3d": 1.08, "Zr 4d": 1.53, "Ni 3d": 0.33, "Ag 4d": 0.11, "Al 3p": 0.34}}, "structure": {"cell": {"a": 4.03, "b": 11.569, "c": 6.854}, "sites": [["Sc", "2a", 0, 0, 0], ["Zr", "4d", 0, 0.198, 0.4112], ["Ni", "2a", 0, 0, 0.61], ["Ag", "4e", 0.5, 0.1627, 0.1084], ["Al", "2b", 0.5, 0, 0.3812], ["Al", "4e", 0.5, 0.1187, 0.7242]], "relaxed_in": "r²SCAN", "starting_structure": "a calculated one from the Open Quantum Materials Database"}, "ground_state": {"method": "r²SCAN", "program": "our DFT code", "energy_above_hull_meV_per_atom": 84, "magnetic_order": "none"}, "notes_on_the_results": {"notes": ["Within 1.5 eV of the Fermi level the density of states, per eV and atom and averaged over about 0.1 eV, is highest (1.01) at +1.15 eV. It stays above half of that from +0.78 to +1.38 eV. Within 1.5 eV of the Fermi level it is lowest (0.29) at +0.60 eV."]}, "run_times": {"this_property": ["Our DFT code, r²SCAN single point with density of states (9 atoms, 324 k-points, 1,936-point k-mesh for the density of states): 21 s on 16 vCPUs (AMD EPYC)."]}}